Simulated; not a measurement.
{"formula": "Cu4O(SeO3)3", "space_group": "P-1", "property": "orbital make-up of the electronic states", "method": {"name": "r²SCAN+U (U = 3 eV on Cu), with Löwdin's projections of the states", "program": "our DFT code", "known_error": "In our tests on eleven compounds of Cr to Ni, VASP's U, which acts on other orbitals than our DFT code's, gave the d states 1 to 9 points more of the valence edge, in one made the lowest empty state another band's, and moved the d states' centre up by up to 0.4 eV and the anion's p down by up to 0.6 in the five where those were compared, while another choice of orbitals often changes a share by 10 to 60% of itself."}, "notes": ["Our DFT code projects the states on free atoms' orbitals, made orthogonal by Löwdin's method, and our own script averages over energy, so counts and shares are approximate.", "A shell's centre is the mean energy of the middle 80% of its filled states, over all its element's atoms, and its marks are the means around their 10% and 90% points. Its count includes its share of the bonds, so a formally empty shell has one too.", "What a shell has below the lowest energy that is counted, as in the 2s bands of N, O and F, is left out, so its count can be short.", "Energies are from the valence-band top, and states are counted down to −12 eV. A shell may have gaps between its marks, so its centre is a mean and needn't be a level. Weight in a distant band can pull a mark far out, and the centre too.", "The U lowers the filled states of the shell that it acts on and raises the empty ones, so these figures depend on its size.", "The shares of the highest filled and the lowest empty state are means over any states that are degenerate with them. Those within 0.3 eV can differ, since a flatter band nearby can outweigh that state.", "The rest of the states lies in shells that aren't named, such as most elements' outer s, or in no orbital, as between the atoms. Most metals' empty p shells aren't projected on, so their neighbours' counts and shares take in part of that weight.", "These states are calculated without spin–orbit coupling, which would split Se 4p.", "The remaining notes are on the crystal's structure and ground state.", "In our tests on ten oxides and oxychlorides of divalent Cu, the gap in r²SCAN with a U missed measured ones by 0.4 eV on average, and was from 1.0 too narrow to 0.4 too wide.", "r²SCAN+U can choose the wrong magnetic order, or give one to a crystal that really has none."], "caution": "The crystal's structure or ground state is in some doubt; see the notes after the results.", "structure": {"cell": {"a": 7.996, "b": 8.23, "c": 8.379, "alpha": 77.36, "beta": 65.38, "gamma": 81.04}, "sites": [["Cu", "2i", 0.0129, 0.3744, 0.1742], ["Cu", "2i", 0.1026, 0.1615, 0.4809], ["Cu", "2i", 0.1795, 0.5491, 0.3918], ["Cu", "2i", 0.4121, 0.4418, 0.7389], ["Se", "2i", 0.1029, 0.2105, 0.8327], ["Se", "2i", 0.337, 0.8133, 0.5263], ["Se", "2i", 0.4489, 0.2819, 0.1178], ["O", "2i", 0.0186, 0.6406, 0.0414], ["O", "2i", 0.0307, 0.3854, 0.3943], ["O", "2i", 0.0373, 0.7919, 0.2713], ["O", "2i", 0.1278, 0.9206, 0.5713], ["O", "2i", 0.265, 0.6571, 0.7096], ["O", "2i", 0.2769, 0.323, 0.664], ["O", "2i", 0.2862, 0.3272, 0.0296], ["O", "2i", 0.3542, 0.1365, 0.2968], ["O", "2i", 0.3563, 0.7089, 0.3617], ["O", "2i", 0.411, 0.4619, 0.211]], "relaxed_in": "r²SCAN+U (U = 3 eV on Cu)", "starting_structure": "a calculated one from the Materials Project"}, "values": {"filled_shells": {"Cu 3d": {"electrons_per_atom": 9.2, "centre_eV": -3.32, "lower_mark_eV": -5.5, "upper_mark_eV": -1.4}, "Se 4p": {"electrons_per_atom": 2.1, "centre_eV": -5.11, "lower_mark_eV": -7.1, "upper_mark_eV": -1.7}, "O 2p": {"electrons_per_atom": 5.0, "centre_eV": -3.23, "lower_mark_eV": -6.8, "upper_mark_eV": -0.8}}, "shares_within_0.3_eV_of_the_valence_band_top_percent": {"O 2p": 67, "Cu 3d": 21, "Se 4p": 5, "the rest": 7}, "shares_within_0.3_eV_of_the_conduction_band_bottom_percent": {"Cu 3d": 68, "O 2p": 23, "Se 4p": 3, "the rest": 7}, "shares_of_the_highest_filled_state_percent": {"O 2p": 69, "Cu 3d": 20, "Se 4p": 5, "the rest": 6}, "shares_of_the_lowest_empty_state_percent": {"Cu 3d": 67, "O 2p": 22, "Se 4p": 4, "the rest": 7}}, "ground_state": {"method": "r²SCAN+U", "program": "our DFT code", "energy_above_hull_meV_per_atom": 0, "magnetic_order": "antiferromagnetic"}, "notes_on_the_results": {"notes": ["The remaining notes are on the crystal's structure and ground state.", "The electrons with a U may settle in several states, and this is the lowest that a search found in this cell."]}, "run_times": {"this_property": ["Our DFT code, r²SCAN+U single point with density of states (68 atoms, 36 k-points, 210-point k-mesh for the density of states, spin-polarised): 23 min on 16 vCPUs (AMD EPYC)."]}}